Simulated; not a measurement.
{"formula": "Tm2Co2Al", "space_group": "Immm", "property": "phonon-limited electrical resistivity", "method": {"name": "An attempt at harmonic phonons and their coupling to each spin's electrons by linear response in PBEsol, without spin–orbit coupling", "program": "our DFT code", "known_error": "It leaves out magnons and disorder of the spins, and in our tests it gave 0.24 to 0.79 times the measured resistivities of seven magnets that are ordered at 300 K, and Fe's current a polarisation of 21%, against 77% measured in a film (arXiv:2412.20531), but no crystal in those tests has 4f moments."}, "notes": ["It's in PBEsol since we don't run r²SCAN's linear response on magnets.", "The remaining notes are on the crystal's structure and ground state.", "Tm is calculated as trivalent, with its 4f electrons held in the core, so their moment and levels are left out. Its PAW file is pslibrary's, regenerated with an added f projector that was set by agreement with VASP.", "r²SCAN puts the magnetic metals Cr, Fe and Co too low in energy beside many of their compounds, so one that has been made can seem unstable, most of all where that element is among its competing phases.", "r²SCAN can give a metal moments that are too large, or that the real one lacks, and can choose the wrong order."], "structure": {"cell": {"a": 4.074, "b": 5.288, "c": 8.264}, "sites": [["Tm", "4i", 0, 0, 0.2944], ["Co", "4g", 0, 0.2854, 0], ["Al", "2b", 0, 0.5, 0.5]], "relaxed_in": "r²SCAN", "starting_structure": "a calculated one from the Open Quantum Materials Database"}, "values": {"resistivity_300K_microohm_cm": null}, "ground_state": {"method": "r²SCAN", "program": "our DFT code", "energy_above_hull_meV_per_atom": 5, "magnetic_order_without_4f_moments": "antiferromagnetic"}, "notes_on_the_results": {"notes": ["No value is given. PBEsol loses its moments, so the response would be of another state than the ground state's. Either state may be the real one."]}, "run_times": {"this_property": ["Our DFT code, PBEsol single point, 2 runs (10 atoms): 32 s (528 k-points) and 48 s (60 k-points, spin-polarised) on 4 vCPUs.", "Our DFT code, PBEsol single point (10 atoms, 528 k-points, spin-polarised): 55 s on 16 vCPUs (AMD EPYC).", "Our DFT code, PBEsol relaxation (10 atoms, 245 k-points, 9 steps): 42 s on 16 vCPUs (AMD EPYC).", "Together these used 31 vCPU-minutes."]}}